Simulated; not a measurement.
{"guest": "Ga", "face": "Al₃Ti(110)", "about": "Ga in place of Ti, from the face inwards. That bears on whether it gathers at the face of a growing film of Al3Ti, or is buried in it. The face was cut from the crystal with a = 3.83, c = 8.61 Å, with Al outermost.", "method": "Plane-wave PAW DFT in VASP 6.6.1, with its usual datasets at 450 eV. rev-vdW-DF2 made the structures, from the proposals of the learned potential PET-MAD. RPBE, BEEF-vdW and r²SCAN+rVV10 are single points on those, with all lengths scaled to each one's own lattice. The face is an ideal one, in a small cell with no other defect, and energies are electronic unless they say otherwise. The slab is Al42Ti12, 10.8 Å thick with its lowest 18 atoms held, in a cell of 0.70 nm² by 24.3 Å. Its k-mesh is 3×3 for structures and 4×4 shifted for energies, which are extrapolated from a Gaussian smearing of 0.2 eV, and have a dipole correction. The slab's runs have no spin, and each state was tested for a magnet from one start in rev-vdW-DF2. Against rev-vdW-DF2's, lengths are +1.0% in RPBE, +0.1% in BEEF-vdW, -0.4% in r²SCAN+rVV10. The guest is counted from GaH3 less 3/2 H2, in the gas, and the atom that it replaces from solid Ti, which needn't be in equilibrium with this compound.", "search": "One Ti atom was replaced in each of 2 of its planes. At each site, PET-MAD relaxed 32 starts up to 1.5 Å off the site, and DFT the lowest one or two that stayed within 2.4 Å of it and left the other atoms on theirs. Any structure in which whole planes of the film had slid was set aside, even if lower, since these values are for the unfaulted film. The guest may be lower between the atoms, on top of the face, or where a neighbour has filled the site, none of which is sought here, and nor is any barrier.", "known_errors": ["Our check against measurements, mostly quoted ones, had only lone atoms in pure metals, with no halogen and only two on a lattice site. It added the interstitials' zero-point energies. For the deepest H's energy against the enthalpy of solution in the bulk, in 14 cases (H), rev-vdW-DF2 was off by a mean 0.11 eV (24% of their mean size), and by 21% in the changes between them, which met our mark. The first figure is 42% in RPBE, 52% in BEEF-vdW and 23% in r²SCAN+rVV10. For the face's state against the deepest, beside the enthalpy of segregation, in 15 cases (C, S, Si and H), rev-vdW-DF2 was off by a mean 0.29 eV (23% of their mean size), and by 56% in the changes between them, which missed our mark. The first figure is 25% in RPBE, 25% in BEEF-vdW and 30% in r²SCAN+rVV10. Those on a lattice site were off by 0.70 eV (50%) and 0.75 eV (79%), against measurements that we had marked beforehand as weak.", "In random samples, the differences between a case's states and tops moved by a mean 0.01 eV (1% of their mean size) and at most 0.10 eV, in 174 cases, with two more k-points each way in rev-vdW-DF2. Lone atoms' formation energies then moved by a mean 0.01 eV (1% of their mean size) and at most 0.14 eV, in 171 cases. The Bader charges' grid wasn't tested.", "Our DFT code, a second code with its own datasets, differed on the energies between states and tops by a mean 0.02 eV (1% of their mean size) and at most 0.14 eV, in 122 cases, and in r²SCAN+rVV10 by a mean 0.02 eV (1% of their mean size) and at most 0.15 eV, in 122 cases. It didn't repeat the formation energies.", "On lattice sites, a larger slab moved those differences in rev-vdW-DF2 by a mean 0.11 eV (13% of their mean size) and at most 0.53 eV, in 18 cases, and the formation energies by a mean 0.09 eV (5% of their mean size) and at most 0.59 eV, in 20 cases.", "Between the atoms, a larger slab moved those differences in rev-vdW-DF2 by a mean 0.08 eV (4% of their mean size) and at most 0.37 eV, in 9 cases, and the formation energies by a mean 0.05 eV (4% of their mean size) and at most 0.20 eV, in 9 cases.", "With three times the starts, on the same potential, 1 of 119 states and 1 of 15 tops were new or over 0.05 eV lower."], "sites": [{"site_under_the_outermost_atoms_Å": 1.3, "the_guest_lies": "beside or over the vacancy, rather than in it", "formation_energy_eV": {"rev-vdW-DF2": 0.11, "RPBE": 0.48, "BEEF-vdW": 0.34, "r²SCAN+rVV10": 0.42, "range": "0.37 eV, 110% of their mean size", "signs": "agree"}, "energy_over_that_at_4.0_Å_eV": {"rev-vdW-DF2": -0.15, "RPBE": -0.09, "BEEF-vdW": -0.15, "r²SCAN+rVV10": -0.1, "range": "0.06 eV, 49% of their mean size", "signs": "agree"}, "in_rev-vdW-DF2": {"move_off_the_site_Å": 0.96, "height_over_the_clean_face's_outermost_atoms_Å": -0.29, "nearest_neighbours_Å": {"Al": [2.75, 2.75, 2.75, 2.75, 2.79, 2.79]}, "bader_charge_e": -0.73, "largest_move_of_a_film_atom_Å": 0.25, "it_and_its_neighbours_Å": "Ga 0.00 0.00 -0.29; Al 0.12 2.71 0.16; Al -2.30 1.43 0.16; Al -0.11 -2.71 0.16; Al 2.30 -1.43 0.16; Al -2.33 -1.23 -1.20; Al 2.33 1.23 -1.20"}}, {"site_under_the_outermost_atoms_Å": 4.0, "the_guest_lies": "in the site", "formation_energy_eV": {"rev-vdW-DF2": 0.26, "RPBE": 0.56, "BEEF-vdW": 0.49, "r²SCAN+rVV10": 0.51, "range": "0.30 eV, 66% of their mean size", "signs": "agree"}, "in_rev-vdW-DF2": {"move_off_the_site_Å": 0.51, "height_over_the_clean_face's_outermost_atoms_Å": -3.51, "nearest_neighbours_Å": {"Al": [2.76, 2.76, 2.78, 2.78, 2.78, 2.78, 2.84, 3.11, 3.17, 3.17, 3.17, 3.17]}, "bader_charge_e": -0.74, "largest_move_of_a_film_atom_Å": 0.44, "it_and_its_neighbours_Å": "Ga 0.00 0.00 -3.51; Al 2.41 1.28 -3.95; Al -2.41 -1.27 -3.95; Al 0.20 2.61 -2.57; Al 2.27 -1.30 -2.57; Al -2.27 1.30 -2.57; Al -0.20 -2.61 -2.57; Al 0.00 0.00 -0.67; Al 0.00 0.00 -6.63; Al 2.23 -1.25 -5.38; Al -0.22 -2.55 -5.38; Al -2.23 1.25 -5.38; Al 0.22 2.55 -5.38"}}], "run_times": ["rev-vdW-DF2 single points on a crystal at several volumes in VASP, 2 runs (2 to 4 atoms): 539 to 546 s each on 16 vCPUs (AMD EPYC).", "RPBE single points on a crystal at several volumes in VASP, 2 runs (2 to 4 atoms): 60 to 63 s each on 16 vCPUs (AMD EPYC).", "BEEF-vdW single points on a crystal at several volumes in VASP, 2 runs (2 to 4 atoms): 542 to 553 s each on 16 vCPUs (AMD EPYC).", "r²SCAN+rVV10 single points on a crystal at several volumes in VASP, 2 runs (2 to 4 atoms): 160 to 242 s each on 16 vCPUs (AMD EPYC).", "a search with the learned potential PET-MAD, 3 runs (54 atoms): 29 to 50 s each on 16 vCPUs (AMD EPYC).", "rev-vdW-DF2 relaxation of a slab in VASP, with the learned potential PET-MAD choosing the steps, 5 runs (54 atoms): 425 to 877 s each on 16 vCPUs (AMD EPYC).", "rev-vdW-DF2 single point on a slab in VASP, with Bader's charges by critic2, 3 runs (54 atoms): 356 to 1,061 s each on 16 vCPUs (AMD EPYC, Intel Xeon).", "RPBE, BEEF-vdW and r²SCAN+rVV10 single points on a slab in VASP, 3 runs (54 atoms): 2,392 to 3,009 s each on 16 vCPUs (AMD EPYC, Intel Xeon).", "rev-vdW-DF2 test for spin in VASP, 3 runs (54 atoms): 953 to 2,368 s each on 16 vCPUs (AMD EPYC, Intel Xeon).", "rev-vdW-DF2 relaxation of a molecule, and its single points in four functionals, in VASP, 2 runs (2 to 4 atoms): 132 to 321 s each on 16 vCPUs (AMD EPYC)."]}